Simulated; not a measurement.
{"formula": "NiTiVS4", "space_group": "Imma", "property": "surface energy and work function", "of": {"face": "(0 0 1)", "terminations": ["Ni, with V2S4 at 1.14 Å beneath it as cut", "Ti2S4, with Ni at 1.28 Å beneath it as cut"]}, "method": {"name": "r²SCAN on a slab", "program": "dft", "known_error": "In our r²SCAN tests on four faces of Fe and Ni, work functions were 0.25 to 1.0 eV too low, and Fe's mean surface energy matched measurement; other magnets' are untested."}, "notes": ["The slab was started in the crystal's magnetic order, and no other was tried at the face.", "The surface stress is rough: in our test on one face of a metal, it went from 0.8 to 1.9 N/m with the mesh and the thickness.", "The moments are sizes, for each element's outermost atoms, however deep those lie. Each is within a sphere whose radius is about 0.4 of its atom's shortest bond, so a change in that bond at the face changes the value by that alone.", "The cut breaks 4.1 Ni–S (2.20 Å), 4.1 Ti–S (2.44 Å) and 4.1 V–S (2.43 Å) bonds per nm², for the two new faces together.", "The slab's two sides differ, so its energy and stress are their means, and any pair of numbers is in the order of the terminations.", "The slab is bare and stoichiometric. A learned potential (PET-OMat) chose its cut and starting positions, from which r²SCAN relaxed it, with its middle held. A reconstruction may have been missed, and no other thickness was tried.", "The remaining notes are on the crystal's structure and ground state.", "Without a U, r²SCAN can turn an insulating sulfide or selenide with moments into a metal, as r²SCAN did GaV₄S₈ in our tests, though most such metals had no gap in HSE06 either.", "r²SCAN can give a metal moments that are too large, or that the real one lacks, and can choose the wrong order."], "caution": "Some of these results are doubtful; see the notes after them.", "values": {"mean_surface_energy_J_per_m2": 0.49, "work_function_eV": [5.17, 5.27], "mean_tensile_surface_stress_averaged_over_directions_N_per_m": 0.5, "outer_atoms_move_out_from_slab_middle_A": [{"Ni": -1.92}, {"S": {"least": 0.03, "greatest": 0.18}, "Ti": -0.34}], "moment_within_spheres_of_topmost_atoms_μB": [{"Ni": 0.62, "V": 1.53}, {"Ni": 1.24, "V": 1.7}], "their_moment_within_spheres_in_the_crystal_μB": [{"Ni": 0.89, "V": 1.64}, {"Ni": 0.89, "V": 1.64}]}, "structure": {"cell": {"a": 6.95, "b": 7.103, "c": 9.694}, "sites": [["Ni", "4e", 0, 0.25, 0.632], ["Ti", "4a", 0, 0, 0], ["V", "4c", 0.25, 0.25, 0.25], ["S", "8h", 0, 0.0139, 0.2516], ["S", "8i", 0.2411, 0.25, -0.0006]], "relaxed_in": "r²SCAN", "starting_structure": "a calculated one from the Alexandria database", "slab": {"atoms": 42, "thickness_A": 14.5, "surface_cell": {"a": 6.95, "b": 7.1, "gamma": 90.0}}}, "ground_state": {"method": "r²SCAN", "program": "dft", "energy_above_hull_meV_per_atom": 11, "magnetic_order": "ferrimagnetic"}, "notes_on_the_results": {"notes": ["Relaxing forms new Ni–S bonds of 2.30 Å in place of severed ones.", "It moves Ni atoms by up to 1.9 Å, so the values are of a face that has rearranged, and may no longer end as it was cut."]}, "run_times": {"this_property": ["The learned potential PET-OMat, first guess at the structure, which DFT may not use (14 atoms): 12 s on 4 vCPUs (AMD EPYC).", "The learned potential PET-OMat, screening and relaxations of candidate slabs, 3 runs (at most 96 atoms): from 81 s (1 face) to 5.0 min (12 faces) on 16 vCPUs, summing to 7.8 min.", "r²SCAN relaxation in a fixed cell, 3 runs (spin-polarised, cell with vacuum): from 2.8 min (42 atoms, 36 k-points, 6 steps) to 8.8 min (42 atoms, 36 k-points, 8 steps) on 16 vCPUs (Intel Xeon), summing to 16 min.", "r²SCAN single point, 6 runs (spin-polarised): from 73 s (14 atoms, 896 k-points) to 7.1 min (56 atoms, 40 k-points, cell with vacuum) on 16 vCPUs (Intel Xeon), summing to 24 min.", "Together these used 13 vCPU-hours.", "These runs were for 3 cuts of its faces together."]}}